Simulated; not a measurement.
{"material": "amorphous SiO₂/largely crystalline HfO₂ with an oxide layer of 50% Ra and 50% Zr", "family": "dipole layers between amorphous silica and largely crystalline hafnia", "design": {"dopant": "Zr", "codopant": "Ra", "share": 50}, "added_cations_1e14_per_cm2": {"Ra": 3.63, "Zr": 3.63}, "method": "Learned potentials made this structure. NEP89 quenched the two films, and PET-MAD relaxed them, and then, with every mass set to 25 u, melted the middle of the stack at 5000 K, held it at 3200 K for 4.5 ps, cooled it to 1400 K in 9 ps and then to 100 K, and relaxed it. r²SCAN at 500 eV (PAW, Γ point, dipole correction) then relaxed it for up to 12 steps, towards 0.12 eV/Å. Atoms tagged 0 stayed where the potentials put them, and those tagged 2 moved as one body. The undoped stacks' and crystalline oxides' values were calculated beforehand in the DFT code, with the same PAW files. A threshold shift is the vacuum step of a blank, which is the same stack with a layer of HfO₂, less this stack's.", "check_against_measurements": "This method missed its check: for six elements, differences between mean shifts were 0.32 V off, where 0.25 was allowed and predicting no change gives 0.44. That supports a large change's direction, and not its size. The other quantities are unchecked. No measured shift was compared for Ra. No measured shift was compared for Zr.", "limits": "There is no silicon channel, gate metal or fixed charge, and the layer was put at the interface by hand. The potentials have no explicit long-range electrostatics. PET-MAD's energies favour large dipoles more than r²SCAN's do, so it probably exaggerates differences between layers. The slab's free faces can set its gap. The melt's height is fixed by an assumed volume for each oxide, which the added thickness mostly repeats.", "note": "This is one small glass. Its step scatters from glass to glass by 0.6 to 1.2 V, depending on the layer, so only the mean of many is a prediction. A state's shares are as the DFT code divides it among the atoms, and another division would give other shares.", "zero_of_the_shifts": "The blank only adds HfO₂ to HfO₂, which should shift nothing, yet its vacuum step lies 0.26 ± 0.05 V from that of the stack with no layer, for an unknown cause. So the zero of these shifts is unsure by about that much, and those from the blank were mostly more negative than the measured ones.", "threshold_shift_of_all_cells_V": {"mean": -0.737, "standard_error": 0.071, "cells": 128, "mean_from_the_stack_with_no_layer": -0.472}, "r2SCAN": {"vacuum_step_hafnia_less_silica_eV": -0.347, "slab_gap_eV": 3.946, "highest_filled_state_shares": {"Si": 0.0, "O": 0.94, "Hf": 0.05, "Zr": 0.0, "Ra": 0.01}, "lowest_empty_state_shares": {"Si": 0.08, "O": 0.51, "Hf": 0.17, "Zr": 0.21, "Ra": 0.03}, "threshold_shift_V": -2.055, "largest_force_left_eV_per_angstrom": 0.349, "dopants": {"Ra": {"effective_coordination_number": 6.91, "oxygen_bond_angstrom": 2.826, "share_of_its_oxygens_on_Si": 0.15, "share_of_its_oxygens_on_Hf": 0.85}, "Zr": {"effective_coordination_number": 4.76, "oxygen_bond_angstrom": 2.065, "share_of_its_oxygens_on_Si": 0.44, "share_of_its_oxygens_on_Hf": 0.5}}, "Si_O_Si_bridges": 42, "oxygens_on_one_Si": 11, "O_O_bonds": 0}, "structure_from_the_learned_potentials": {"cell_angstrom": [10.5, 10.5, 30.0], "elements": "Si O O O O O Si Si Si O O Si O O O O Si O Si O O Si Si O O O Si O O Si O O Si Si O Si O Si O O Si Si Si O O O O O Si O O O O O O O O O Si O O O Si O Si O Si O O O Si O Hf Hf Hf O O O O O O O O O O O O Hf Hf Hf O O Hf Hf Hf O Hf Hf O Hf Hf O O O O O Hf O O O Hf Hf O Hf O O O Hf O Hf O O O O O O O O Hf O O O O O O Hf Hf Hf O Hf O O O O Zr O Ra O O Zr Zr Ra O O O Ra O O O O Zr Ra O O", "tags": "11100010111010010101100000010100011110001100100101010010101101101001010122221122211221111112112221212121112211112111221221111222221221212221112211111111111111111111", "positions_angstrom": [[9.741, 6.606, 11.301], [8.765, 5.487, 10.22], [5.732, 9.022, 10.302], [1.648, 9.165, 5.841], [3.771, 7.743, 5.463], [7.476, 1.032, 6.104], [1.137, 1.946, 13.258], [8.667, 5.42, 8.517], [7.421, 4.687, 11.037], [2.117, 0.739, 12.839], [7.314, 3.357, 10.16], [5.131, 8.196, 6.25], [2.105, 8.754, 13.893], [7.151, 5.95, 8.397], [3.136, 3.356, 7.406], [7.264, 0.375, 14.852], [9.757, 3.975, 6.495], [8.643, 6.906, 12.401], [4.71, 3.02, 7.378], [5.065, 3.067, 11.533], [1.713, 4.251, 9.643], [0.182, 9.459, 6.457], [2.316, 7.725, 6.159], [6.136, 0.165, 8.126], [9.752, 8.157, 6.12], [8.655, 4.036, 7.683], [6.038, 0.501, 6.566], [3.562, 9.492, 11.806], [9.465, 2.635, 5.69], [1.596, 4.419, 11.262], [4.958, 1.707, 6.44], [1.26, 6.576, 5.74], [10.224, 6.617, 6.305], [4.584, 8.391, 11.247], [4.268, 10.327, 14.22], [5.922, 2.489, 10.261], [8.836, 9.724, 12.189], [5.891, 5.716, 7.408], [1.317, 1.88, 8.708], [0.708, 3.971, 7.212], [6.587, 10.176, 9.602], [4.693, 4.626, 11.923], [0.189, 0.71, 8.867], [9.818, 6.382, 7.876], [10.244, 1.235, 13.872], [0.458, 9.828, 8.033], [9.933, 0.17, 5.741], [6.362, 0.987, 10.552], [9.016, 1.282, 6.457], [1.08, 3.062, 12.011], [6.062, 6.858, 6.234], [10.397, 0.208, 10.366], [9.345, 1.273, 8.078], [4.539, 5.926, 8.3], [3.697, 7.502, 10.179], [2.402, 7.455, 7.769], [10.029, 7.991, 10.522], [9.585, 5.311, 5.566], [3.012, 9.956, 13.256], [3.112, 4.867, 11.694], [4.741, 8.423, 7.821], [5.278, 7.687, 12.535], [1.218, 8.111, 15.115], [5.104, 2.772, 8.923], [9.337, 9.493, 10.696], [5.697, 9.625, 5.744], [1.774, 3.389, 8.277], [0.535, 5.662, 11.535], [5.662, 4.224, 6.808], [5.936, 5.446, 11.049], [3.788, 7.325, 8.576], [8.117, 9.64, 9.625], [4.55, 4.75, 24.097], [8.05, 10.002, 24.115], [6.3, 2.086, 23.0], [8.05, 0.97, 22.723], [10.037, 7.099, 20.905], [9.552, 2.118, 20.866], [6.301, 8.708, 24.484], [4.551, 3.497, 22.512], [8.053, 8.752, 22.53], [9.292, 5.383, 16.203], [1.184, 3.812, 16.946], [6.298, 5.897, 24.53], [6.296, 0.651, 24.536], [1.563, 8.989, 16.459], [5.629, 4.51, 19.664], [3.141, 8.297, 17.839], [4.794, 0.372, 20.521], [6.162, 8.337, 19.057], [6.6, 9.848, 20.346], [4.55, 0.97, 22.715], [0.508, 5.706, 17.14], [1.514, 9.646, 20.801], [4.549, 10.004, 24.112], [1.049, 0.971, 22.716], [1.05, 4.751, 24.103], [5.81, 2.785, 18.736], [4.552, 8.749, 22.529], [7.855, 0.682, 16.967], [8.048, 4.75, 24.101], [2.643, 7.658, 20.893], [2.8, 0.654, 24.533], [4.546, 6.908, 18.666], [0.579, 1.038, 17.532], [9.367, 10.079, 16.186], [2.801, 7.34, 23.01], [9.796, 3.458, 24.476], [4.272, 1.669, 19.101], [7.158, 7.288, 17.682], [4.478, 5.907, 20.395], [1.212, 6.263, 20.243], [9.803, 8.71, 24.486], [8.284, 0.675, 20.278], [1.761, 9.364, 18.876], [7.331, 8.321, 14.558], [8.05, 6.225, 22.717], [9.799, 2.088, 23.004], [6.174, 7.126, 20.744], [9.801, 7.341, 23.011], [2.802, 5.898, 24.53], [4.385, 9.38, 19.111], [8.475, 10.002, 18.516], [6.896, 5.884, 15.101], [2.791, 0.629, 21.001], [2.801, 3.458, 24.468], [1.045, 3.498, 22.518], [9.801, 0.653, 24.537], [2.8, 2.087, 22.999], [8.049, 3.498, 22.515], [1.959, 6.7, 18.329], [9.8, 5.898, 24.53], [1.051, 6.223, 22.716], [2.731, 4.954, 20.547], [1.05, 8.748, 22.529], [10.442, 9.559, 17.93], [1.05, 10.005, 24.111], [6.3, 7.34, 23.009], [6.298, 3.456, 24.47], [5.659, 9.398, 15.293], [5.668, 3.236, 16.862], [8.805, 2.341, 16.177], [4.551, 6.223, 22.712], [2.8, 8.71, 24.483], [6.8, 6.529, 13.27], [5.094, 5.009, 13.421], [1.466, 2.656, 19.479], [6.156, 10.062, 17.085], [7.779, 4.575, 12.564], [0.278, 2.272, 16.042], [8.379, 7.113, 16.153], [6.956, 3.058, 14.519], [1.665, 2.708, 14.566], [0.13, 5.0, 19.09], [10.232, 10.152, 20.174], [4.234, 5.344, 16.006], [10.13, 8.2, 14.659], [1.579, 6.57, 15.538], [7.642, 1.881, 18.673], [6.304, 1.81, 20.858], [8.982, 9.926, 14.152], [8.304, 4.988, 20.226], [4.356, 8.146, 16.194], [9.94, 7.584, 17.507]]}, "structure_after_r2SCAN": {"cell_angstrom": [10.5, 10.5, 30.0], "elements": "Si O O O O O Si Si Si O O Si O O O O Si O Si O O Si Si O O O Si O O Si O O Si Si O Si O Si O O Si Si Si O O O O O Si O O O O O O O O O Si O O O Si O Si O Si O O O Si O Hf Hf Hf O O O O O O O O O O O O Hf Hf Hf O O Hf Hf Hf O Hf Hf O Hf Hf O O O O O Hf O O O Hf Hf O Hf O O O Hf O Hf O O O O O O O O Hf O O O O O O Hf Hf Hf O Hf O O O O Zr O Ra O O Zr Zr Ra O O O Ra O O O O Zr Ra O O", "tags": "11100010111010010101100000010100011110001100100101010010101101101001010122221122211221111112112221212121112211112111221221111222221221212221112211111111111111111111", "positions_angstrom": [[9.806, 6.661, 11.277], [8.787, 5.523, 10.211], [5.846, 9.005, 10.238], [1.648, 9.165, 5.841], [3.771, 7.743, 5.463], [7.476, 1.032, 6.104], [1.155, 2.068, 13.125], [8.667, 5.42, 8.517], [7.431, 4.747, 11.031], [2.47, 1.15, 12.878], [7.332, 3.408, 10.15], [5.131, 8.196, 6.25], [2.403, 9.128, 13.797], [7.151, 5.95, 8.397], [3.136, 3.356, 7.406], [7.494, 0.612, 14.715], [9.757, 3.975, 6.495], [8.802, 6.907, 12.458], [4.71, 3.02, 7.378], [5.118, 3.177, 11.543], [1.774, 4.328, 9.572], [0.182, 9.459, 6.457], [2.316, 7.725, 6.159], [6.136, 0.165, 8.126], [9.752, 8.157, 6.12], [8.655, 4.036, 7.683], [6.038, 0.501, 6.566], [3.767, 9.741, 11.69], [9.465, 2.635, 5.69], [1.684, 4.532, 11.184], [4.958, 1.707, 6.44], [1.26, 6.576, 5.74], [10.224, 6.617, 6.305], [4.675, 8.492, 11.225], [4.649, 10.667, 14.02], [5.938, 2.542, 10.27], [8.688, 9.677, 12.095], [5.891, 5.716, 7.408], [1.317, 1.88, 8.708], [0.708, 3.971, 7.212], [6.638, 10.217, 9.59], [4.763, 4.775, 11.888], [0.189, 0.71, 8.867], [9.818, 6.382, 7.876], [10.338, 1.132, 13.272], [0.458, 9.828, 8.033], [9.933, 0.17, 5.741], [6.376, 1.029, 10.535], [9.016, 1.282, 6.457], [1.149, 3.187, 11.889], [6.062, 6.858, 6.234], [10.414, 0.211, 10.362], [9.345, 1.273, 8.078], [4.539, 5.926, 8.3], [3.74, 7.593, 10.175], [2.402, 7.455, 7.769], [10.012, 8.026, 10.446], [9.585, 5.311, 5.566], [3.32, 10.3, 13.154], [3.19, 4.985, 11.605], [4.741, 8.423, 7.821], [5.382, 7.815, 12.513], [1.511, 8.552, 15.039], [5.104, 2.772, 8.923], [9.315, 9.517, 10.657], [5.697, 9.625, 5.744], [1.774, 3.389, 8.277], [0.634, 5.771, 11.433], [5.662, 4.224, 6.808], [5.969, 5.529, 10.952], [3.788, 7.325, 8.576], [8.172, 9.717, 9.512], [5.0, 5.563, 23.993], [8.5, 10.815, 24.011], [6.75, 2.898, 22.896], [8.5, 1.783, 22.619], [10.585, 7.977, 20.791], [9.95, 2.798, 20.772], [6.752, 9.521, 24.38], [5.001, 4.31, 22.408], [8.504, 9.565, 22.426], [9.73, 5.635, 16.331], [1.696, 4.444, 16.963], [6.748, 6.71, 24.426], [6.747, 1.464, 24.432], [1.797, 9.544, 16.313], [6.091, 5.208, 19.49], [3.548, 8.947, 17.786], [5.172, 0.995, 20.505], [6.681, 9.137, 18.869], [6.988, 10.543, 20.312], [5.0, 1.782, 22.611], [0.941, 6.309, 17.208], [1.847, 10.245, 20.588], [4.999, 10.817, 24.008], [1.5, 1.784, 22.612], [1.5, 5.564, 23.998], [6.234, 3.379, 18.736], [5.002, 9.562, 22.425], [8.179, 1.089, 16.81], [8.498, 5.562, 23.997], [3.076, 8.391, 20.771], [3.25, 1.467, 24.429], [4.976, 7.618, 18.554], [0.328, 1.728, 17.362], [9.568, 10.38, 16.037], [3.252, 8.153, 22.905], [10.246, 4.271, 24.372], [4.638, 2.366, 19.177], [7.576, 7.683, 17.669], [4.994, 6.63, 20.275], [1.697, 6.879, 20.262], [10.253, 9.523, 24.382], [8.69, 1.343, 20.181], [2.126, 10.124, 18.634], [7.536, 8.477, 14.532], [8.5, 7.038, 22.613], [10.249, 2.901, 22.9], [6.63, 7.872, 20.642], [10.251, 8.154, 22.906], [3.252, 6.711, 24.426], [4.812, 10.066, 19.021], [8.692, 10.359, 18.446], [7.137, 6.05, 15.118], [3.166, 1.133, 20.948], [3.251, 4.271, 24.364], [1.495, 4.311, 22.414], [10.251, 1.466, 24.433], [3.25, 2.9, 22.895], [8.499, 4.311, 22.411], [2.352, 7.391, 18.331], [10.25, 6.711, 24.426], [1.502, 7.036, 22.612], [3.268, 5.639, 20.47], [1.5, 9.561, 22.424], [10.728, 10.095, 17.754], [1.5, 10.818, 24.007], [6.751, 8.153, 22.905], [6.749, 4.269, 24.365], [5.98, 9.69, 15.158], [5.848, 3.605, 16.862], [8.787, 2.782, 15.817], [5.001, 7.036, 22.608], [3.25, 9.523, 24.378], [6.931, 6.632, 13.309], [5.148, 5.207, 13.377], [1.839, 3.194, 19.437], [6.498, 10.393, 16.987], [7.754, 4.637, 12.558], [0.215, 3.26, 16.114], [8.674, 7.343, 16.122], [6.562, 3.059, 14.379], [1.31, 2.936, 14.481], [0.59, 5.639, 19.148], [10.596, 10.873, 19.946], [4.502, 5.813, 16.214], [10.431, 8.508, 14.53], [1.931, 7.055, 15.53], [8.011, 2.356, 18.504], [6.746, 2.499, 20.773], [9.188, 10.124, 14.001], [8.675, 5.911, 20.099], [4.58, 8.63, 16.07], [10.259, 8.064, 17.372]]}, "run_times": ["melt and quench of 2 cells with the learned potential PET-MAD, 64 runs (164 atoms): 1,951 to 5,797 s each on 4 vCPUs (AMD EPYC, Intel Xeon).", "r²SCAN relaxation, 128 runs (164 atoms): 260 to 1,866 s each on 16 vCPUs (AMD EPYC, Intel Xeon).", "HSE06 single point, 4 runs (164 atoms): 632 to 1,075 s each on 16 vCPUs (AMD EPYC, Intel Xeon)."]}